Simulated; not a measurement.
{"material": "amorphous Ni₅₀B₃₈Ta₁₂", "nominal_atomic_percent": {"B": 38.0, "Ni": 50.0, "Ta": 12.0}, "how_its_cells_were_made": "The learned potential PET-MAD-S 1.6 cooled 6 melts of about 100 atoms (starting temperature 3200 to 3900 K) at 89 to 110 K/ps, with its pressure corrected to DFT's, to 45% of their starting temperature, and then to 300 K in a few ps. VASP, in r²SCAN at one k-point, without spin, then relaxed each glass's atoms and volume at 0 K. So fast a quench leaves more disorder than a real glass has, and the composition may really crystallise or unmix.", "cell": "Number 5 of 6. One cell's values scatter about the glass's.", "atoms_in_the_cell": {"B": 38, "Ni": 50, "Ta": 12}, "structure": {"method": "A learned potential's quench, relaxed in r²SCAN by VASP.", "cubic_cell_side_angstrom": 9.844, "positions_angstrom": {"B": [[4.16, 5.71, 0.43], [3.15, 3.31, 7.92], [8.8, 6.05, 6.47], [9.46, 0.95, 1.56], [4.46, 1.99, 4.74], [2.33, 7.58, 5.43], [6.28, 7.23, 2.73], [3.95, 0.48, 4.0], [4.67, 2.38, 8.7], [6.23, 3.19, 1.71], [4.42, 9.18, 7.39], [7.37, 4.02, 2.62], [9.22, 6.89, 9.42], [1.17, 7.29, 4.11], [5.76, 4.97, 5.63], [1.76, 4.22, 7.01], [9.67, 6.61, 3.33], [5.87, 9.5, 0.4], [8.59, 0.57, 3.09], [7.46, 9.33, 9.28], [7.62, 6.02, 0.21], [2.01, 9.14, 0.16], [8.21, 2.35, 6.21], [4.59, 2.7, 1.78], [7.82, 8.75, 6.04], [9.75, 2.71, 1.04], [6.82, 1.26, 6.54], [2.45, 0.65, 6.98], [5.98, 8.88, 2.15], [6.46, 5.61, 7.22], [2.29, 5.29, 0.49], [9.54, 9.16, 6.39], [2.1, 4.23, 3.36], [2.57, 7.95, 1.43], [2.28, 6.02, 6.46], [2.22, 0.47, 3.42], [1.21, 2.95, 5.8], [9.27, 3.35, 9.22]], "Ni": [[6.53, 7.67, 0.61], [3.69, 4.67, 2.07], [0.63, 5.9, 7.66], [8.8, 7.71, 7.63], [3.23, 2.52, 0.23], [1.54, 6.14, 2.26], [8.6, 6.97, 1.69], [1.63, 1.18, 1.45], [9.38, 4.41, 2.63], [6.87, 7.04, 5.83], [9.64, 3.4, 7.25], [3.48, 9.23, 5.68], [1.51, 3.86, 8.95], [7.62, 8.54, 3.63], [3.35, 0.5, 8.81], [5.81, 1.63, 0.56], [8.07, 3.05, 4.29], [1.1, 9.24, 4.92], [3.2, 2.42, 3.11], [4.33, 7.09, 1.95], [3.09, 5.68, 8.45], [2.81, 8.31, 3.46], [2.51, 1.52, 5.2], [8.26, 0.32, 7.58], [5.15, 3.9, 0.13], [6.38, 8.07, 7.99], [8.21, 5.32, 8.33], [5.81, 5.93, 9.02], [5.11, 8.55, 3.92], [0.51, 1.14, 6.49], [7.7, 4.02, 0.5], [6.02, 2.85, 5.66], [9.53, 9.02, 9.64], [4.24, 1.72, 6.88], [1.56, 3.66, 1.55], [9.84, 5.18, 0.35], [5.86, 0.55, 8.32], [8.31, 0.64, 5.09], [8.03, 2.24, 2.09], [6.21, 5.48, 1.72], [8.33, 1.46, 9.7], [9.25, 7.52, 5.18], [2.79, 6.02, 4.29], [7.76, 4.43, 6.15], [5.16, 6.12, 4.08], [4.94, 4.21, 7.47], [5.97, 9.47, 5.95], [5.47, 3.72, 3.52], [7.75, 9.58, 1.44], [1.37, 7.13, 0.01]], "Ta": [[0.52, 4.95, 5.04], [0.9, 1.39, 8.94], [4.42, 6.92, 6.48], [1.69, 8.38, 7.59], [0.54, 2.17, 3.62], [0.51, 8.83, 2.37], [3.44, 3.97, 5.46], [6.99, 2.94, 8.16], [4.12, 7.93, 9.34], [6.1, 1.13, 3.39], [7.64, 5.74, 3.98], [3.88, 0.05, 1.66]]}}, "density": {"method": "The volume that VASP's r²SCAN gave after the learned potential's quench.", "known_error": "Against 31 measured amorphous metals it was 3% high on average, and its root-mean-square error in a change was 9%.", "g_per_cm3": 9.6}, "resistivity": {"method": "Calculated by the Kubo–Greenwood formula, in r²SCAN without spin, by our plane-wave PAW DFT code, at 500 eV on a shifted 3×3×3 mesh. The formula's delta function is broadened to a half-width of 0.1 eV at 1/e of its height. The conductivity is averaged over the axes. The structure is VASP's relaxed one, with no thermal motion, so the temperature enters only by the Fermi function. Spin–orbit coupling, localisation beyond the cell, and a real sample's impurities, voids and surfaces are left out.", "known_error": "It narrowly missed our bar on 93 measured amorphous metals with under 40% of Mn, Fe and Co. It was about 10% low on average, and the root-mean-square error of the logarithm was 26% (32% among films), against 53% for one constant. By a split made afterwards, the 71 that are based on transition metals give 21% against 28%, with 83% of clearly different pairs in the right order, where our bar is 85%. All ten that measure over 300 µΩ cm came out at 0.4 to 0.7 of that. Only one of the 93 held nitrogen, and none was a boride or phosphide of an early transition metal.", "at_300_k_microohm_cm": 183.0, "at_other_broadenings_microohm_cm": {"0.05 eV": 182.0, "0.2 eV": 176.0, "0.4 eV": 170.0}, "notes_on_the_results": {"cautions": ["Among the checked alloys that were calculated at 100 to 200 µΩ cm, one constant did as well as this method (22%), so a small difference from another such alloy may not be real."]}}, "density_of_states": {"method": "Our sums over the same levels, in r²SCAN without spin, by our plane-wave PAW DFT code, each broadened by exp(−x²/s²) with s = 0.15 eV, and counting both spins.", "known_error": "It wasn't checked against measurements. A measured Sommerfeld coefficient is larger than the bare one, by the electrons' coupling to vibrations and spins.", "at_the_fermi_level_per_ev_and_atom": 0.49}, "run_times": ["r²SCAN ground state and Kubo–Greenwood sums in our DFT code (100 atoms): 143 s on 16 vCPUs (AMD EPYC)."]}